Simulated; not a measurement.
{"formula": "KFeIO6", "space_group": "P312", "property": "a calculation that gave no result", "of": {"calculation": "an absorption spectrum", "settings": {"gap": "HSE06", "wavelength": 589, "thickness": 500}}, "method": {"name": "an absorption spectrum, for the crystal as relaxed in r²SCAN", "program": "dft"}, "notes": ["The remaining notes are on the crystal's structure and ground state.", "r²SCAN can choose the wrong magnetic order, or give one to a crystal that really has none."], "caution": "The crystal's structure or ground state is in some doubt; see the notes after the results.", "structure": {"cell": {"a": 5.049, "c": 6.009}, "sites": [["K", "1a", 0, 0, 0], ["Fe", "1d", "1/3", "2/3", 0.5], ["I", "1f", "2/3", "1/3", 0.5], ["O", "6l", 0.3857, 0.0021, 0.6779]], "relaxed_in": "r²SCAN", "starting_structure": "a calculated one, made by putting other elements into a structure from the Materials Project or the Crystallography Open Database and relaxing it with the learned potential PET-OMat"}, "ground_state": {"method": "r²SCAN", "program": "dft", "energy_above_hull_meV_per_atom": 20, "magnetic_order": "antiferromagnetic"}, "notes_on_the_results": {"notes": ["The electrons settled in another state when the spectrum was calculated.", "The remaining notes are on the crystal's structure and ground state.", "The pattern of the opposed spins is in doubt, since the order that was lowest in rougher runs seems to lack a change of structure by which the ground state gained.", "In its magnetic order, a distortion strains the crystal by up to 1.0% and shifts atoms by up to 0.07 Å, which is averaged out in the structure that is given.", "The ground state's band edges weren't searched for again with spin–orbit coupling, so its gap with that may be too wide.", "Without a U, the gap in r²SCAN of a compound with moments on an open d shell can be several times too narrow."]}, "run_times": {"this_calculation": ["r²SCAN single point with independent-particle optics (36 atoms, 360 k-points, 1 k-point for the optics, 62 empty bands, spin-polarised): 12 min on 16 vCPUs (Intel Xeon)."]}}